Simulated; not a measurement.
{"property": "hyperfine couplings of a paramagnetic defect, as ESR and ENDOR would see them", "host": "anatase TiO₂", "formula": "TiO2", "defect": "Sc on a site of Ti", "symbol": "Sc_Ti", "charge": 0, "spin_S": "1/2", "method": "Every coupling is calculated by DFT, and not measured, in the plane-wave PAW program VASP 6.6.1 (a patched build), with the tensors as in Szász, Hornos, Marsman and Gali (Phys. Rev. B 88, 075202). Each is under its method's name: the screened hybrid HSE06; DD-PBE0, an unscreened hybrid with a share of 1/ε∞ = 0.166 of exact exchange (with ε∞ from r²SCAN in our DFT code); the meta-GGA r²SCAN; or the GGA PBEsol. With less exact exchange a trapped carrier tends to spread further. The cell has 162 sites, on r²SCAN's lattice from our DFT code, with the Γ point alone, a cutoff of 400 eV and the PAW files O, Sc_sv and Ti_sv. The starting structure and the spin came from an earlier search over sites, shapes and spins, in r²SCAN and HSE06 in our DFT code. HSE06 relaxed it at that spin, aiming at forces under 0.05 eV/Å. Each method was then made self-consistent at that one structure and spin, from HSE06's orbitals. The contact term includes VASP's perturbative term for the core's polarisation at O, Sc and Ti, which VASP finds with a GGA's potential in every method. The calculation is scalar-relativistic, with no spin–orbit coupling, and so has no g shift and no orbital term. It has no vibrations either. Nuclear spins, moments and abundances are from EasySpin's table, after Stone (IAEA INDC(NDS)-0658 and 0650).", "lab_check": "For nuclei other than transition-metal guests' own, the method passed its check against 73 measured couplings of 45 centres: HSE06's median error in a coupling's size was 7%, with 65 within 30%. DD-PBE0's was 7%, r²SCAN's 10% and PBEsol's 19%. HSE06's median error in 16 measured quadrupole couplings' sizes was 8%, and 58 of 71 centres had the point group of their source's model. Signs weren't checked, and many of the measured values were read from abstracts or from others' tables. Another 8 measured centres have no finished calculation.", "known_error": "In tests in HSE06 on a few centres, the largest coupling of the atom with the most spin changed by up to 7% in a cell twice as large (5 centres, in SiC, AlN, Si₃N₄ and HfO₂), by up to 3% with a higher cutoff and finer grids (9 centres), and by under 1% when relaxed further (10). In the first two of those tests, weaker couplings changed by up to 11% and 6%. All of those were at the Γ point. For five more centres in smaller cells of InGaZnO₄, In₂O₃ and ZnO, three of them at a mean-value point, the higher cutoff and finer grids changed none by over 4%. In narrower gaps the spin reaches further, and the errors are larger: for Se⁺ in Si, in PBEsol, 512 sites on a mesh changed the nearest Si's coupling by about 20%, and a weaker one by over a factor of two. Each PAW file was tested on a few small radicals or free ions, against all-electron X2C in PySCF in the same functional, with the coupling's operator by our own code. Each isotope below has VASP's error in a for the worst test with s-like spin, and for the worst with pure p or d spin, whose a comes from polarisation alone, where there was such a test. Those errors are percentages of the all-electron HSE06 value, and a positive one lies on the side away from zero. With p or d spin, much of r²SCAN's and PBEsol's difference from HSE06 in a is this error in the core's treatment, so b and the atoms' spins compare the functionals more fairly. The field gradients weren't tested in that way. Quadrupole couplings of B, Zn, Ga, Ge and In may be somewhat off. Searching 47 defects again, with three times the random moves, found a state that was over 0.1 eV lower at 5 of their 154 stable charges (3%), all in oxides.", "definitions": "Couplings are for H = S·A·I, with the state's whole spin S, and include the sign of the isotope's magnetic moment. The isotropic part a is the contact term. The axial part b is half of the dipolar principal value of largest size, so an axial tensor has a + 2b along its axis and a − b across it. At g = 2, 28.0 MHz splits a line by 1 mT. Vzz is the electric field gradient's principal value of largest size, and η is |Vxx − Vyy|/|Vzz|. In the methods other than HSE06, b and Vzz are from the principal values whose axes lie nearest to HSE06's. An atom's spin is the net spin, in electrons, of all the space that is nearer to it than to any other atom, so a vacancy's is shared among its neighbours. The parts by angular momentum are those within its PAW sphere, which misses much of a diffuse orbital and can take in some of a neighbour's. Places are in Å from the defect's middle. They and the axes are in the Cartesian frame of the primitive cell below. A small v is a vacancy.", "notes": ["The search met a lower state, at this charge or another, in which the host had rearranged further or another defect had formed. That state wasn't taken as a start."], "structure_in_HSE06": {"in_words": "One Sc lies on a 6-fold site of Ti, with 6 O at 2.03 to 2.24 Å.", "atoms_as_element_x_y_z_spin": ["Sc 0.00 0.00 0.00 0.00", "O 1.97 0.00 0.47 0.00", "O -1.97 0.00 0.46 0.00", "O 0.00 -1.98 -0.54 0.00", "O 0.00 1.98 -0.54 0.00", "O 0.00 0.00 2.07 0.00", "O 0.00 0.00 -2.25 0.88"]}, "spin_on_all_atoms_by_element": {"HSE06": {"O": 1.06, "Sc": 0.0, "Ti": -0.05}, "DD-PBE0": {"O": 1.06, "Sc": 0.0, "Ti": -0.06}, "r²SCAN": {"O": 1.06, "Sc": -0.01, "Ti": -0.06}, "PBEsol": {"O": 1.06, "Sc": 0.0, "Ti": -0.06}}, "isotopes": {"⁴⁵Sc": {"I": "7/2", "γ/2π_MHz/T": 10.359, "Q_barn": -0.22, "natural_abundance_percent": 100.0, "tests_on_radicals": {"with pure d spin": {"all_electron_a_in_HSE06_MHz": -230, "VASP's_error_percent": {"HSE06": 3, "r²SCAN": -24, "PBEsol": 4}}, "with s-like spin": {"all_electron_a_in_HSE06_MHz": 1569, "VASP's_error_percent": {"HSE06": -4, "r²SCAN": 1, "PBEsol": -4}}, "VASP's_error_in_b_in_HSE06_percent": 13}}, "¹⁷O": {"I": "5/2", "γ/2π_MHz/T": -5.774, "Q_barn": -0.0256, "natural_abundance_percent": 0.038, "tests_on_radicals": {"with s-like spin": {"all_electron_a_in_HSE06_MHz": -275, "VASP's_error_percent": {"HSE06": 3, "r²SCAN": 15, "PBEsol": 6}}, "with pure p spin": {"all_electron_a_in_HSE06_MHz": -58.8, "VASP's_error_percent": {"HSE06": 5, "r²SCAN": 69, "PBEsol": 19}}, "VASP's_error_in_b_in_HSE06_percent": 2}}, "⁴⁷Ti": {"I": "5/2", "γ/2π_MHz/T": -2.404, "Q_barn": 0.302, "natural_abundance_percent": 7.44, "tests_on_radicals": {"with pure d spin": {"all_electron_a_in_HSE06_MHz": 54.8, "VASP's_error_percent": {"HSE06": 21, "r²SCAN": -7}}, "with s-like spin": {"all_electron_a_in_HSE06_MHz": -40.1, "VASP's_error_percent": {"HSE06": -18, "r²SCAN": 28, "PBEsol": -20}}, "VASP's_error_in_b_in_HSE06_percent": 6}}}, "about_the_shells": "No symmetry was imposed on the runs. The approximate point group has those of the crystal's operations that keep the nearby atoms within 0.07 Å (0.2 Å in a flexible network, if its bonds match), and the main spins and their couplings within 15%, in HSE06 or on a mesh if one was run. Spins and tensors are averaged over it, since the supercell and its k-point often have less symmetry than the defect. Where they split like nuclei by more than that, the group found is too low. A shell is the nuclei of one element that lie about as far from the defect's middle and whose principal values match within about 5% of the largest, by symmetry or by chance. Its values are their mean, and its place, neighbours and axis are those of one of them. Only the defect's own atoms, those with the most spin and the most strongly coupled are given, and none that lies nearly as close to the defect's image in the next cell. The values are for one frozen structure, whose spin can be gathered on fewer atoms than ESR finds. A real centre that hops or tunnels between like distortions shows their average, and one on another of the host's sites may differ.", "approximate_point_group": "C2v", "shells": [{"nucleus": "⁴⁵Sc", "count": 1, "role": "the defect's own", "place_Å": "0.00 0.00 0.00", "from_the_nearest_atom_with_the_most_spin_Å": 2.24, "neighbours": "6 O at 2.03 to 2.24 Å", "spin_on_each_atom": {"HSE06": -0.004, "DD-PBE0": -0.004, "r²SCAN": -0.005, "PBEsol": -0.003}, "spin_in_its_sphere_in_HSE06": {"s": -0.001, "p": -0.002, "d": -0.004}, "isotropic_a_MHz": {"HSE06": -9.73, "DD-PBE0": -9.0, "r²SCAN": -11.7, "PBEsol": -7.91}, "core's_part_of_a_in_HSE06_MHz": 0.67, "axial_b_MHz": {"HSE06": -0.26, "DD-PBE0": -0.26, "r²SCAN": -0.11, "PBEsol": -0.19}, "principal_values_in_HSE06_MHz": [-10.2, -9.62, -9.31], "axis_of_b_in_HSE06": "0.00 1.00 0.00", "quadrupole_coupling_eQVzz/h_MHz": {"HSE06": -13.2, "DD-PBE0": -12.6, "r²SCAN": -12.5, "PBEsol": -10.4}, "η_in_HSE06": 0.59}, {"nucleus": "¹⁷O", "count": 1, "role": "the one with the most spin in HSE06", "place_Å": "0.00 0.00 -2.24", "neighbours": "2 Ti at 2.09 Å and 1 Sc at 2.24 Å", "spin_on_each_atom": {"HSE06": 0.883, "DD-PBE0": 0.844, "r²SCAN": 0.819, "PBEsol": 0.68}, "spin_in_its_sphere_in_HSE06": {"s": 0.013, "p": 0.702}, "isotropic_a_MHz": {"HSE06": -48.9, "DD-PBE0": -41.4, "r²SCAN": -96.6, "PBEsol": -25.4}, "core's_part_of_a_in_HSE06_MHz": 111, "axial_b_MHz": {"HSE06": -129, "DD-PBE0": -124, "r²SCAN": -121, "PBEsol": -98.3}, "principal_values_in_HSE06_MHz": [-307, 81.0, 79.4], "axis_of_b_in_HSE06": "1.00 0.00 0.00", "quadrupole_coupling_eQVzz/h_MHz": {"HSE06": -14.5, "DD-PBE0": -13.8, "r²SCAN": -13.3, "PBEsol": -10.3}, "η_in_HSE06": 0.26}, {"nucleus": "¹⁷O", "count": 4, "place_Å": "-1.87 1.85 -2.82", "from_the_nearest_atom_with_the_most_spin_Å": 2.69, "neighbours": "3 Ti at 1.92 to 2.00 Å", "spin_on_each_atom": {"HSE06": 0.038, "DD-PBE0": 0.045, "r²SCAN": 0.05, "PBEsol": 0.067}, "spin_in_its_sphere_in_HSE06": {"s": 0.001, "p": 0.034}, "isotropic_a_MHz": {"HSE06": -9.37, "DD-PBE0": -8.8, "r²SCAN": -11.8, "PBEsol": -7.26}, "core's_part_of_a_in_HSE06_MHz": 5.6, "axial_b_MHz": {"HSE06": -6.76, "DD-PBE0": -7.82, "r²SCAN": -8.55, "PBEsol": -10.6}, "principal_values_in_HSE06_MHz": [-22.9, -2.68, -2.54], "axis_of_b_in_HSE06": "-0.42 0.87 -0.24", "quadrupole_coupling_eQVzz/h_MHz": {"HSE06": -1.2, "DD-PBE0": -1.14, "r²SCAN": -1.04, "PBEsol": -1.13}, "η_in_HSE06": 0.86}, {"nucleus": "⁴⁷Ti", "count": 2, "place_Å": "0.00 -2.08 -2.46", "from_the_nearest_atom_with_the_most_spin_Å": 2.09, "neighbours": "6 O at 1.83 to 2.09 Å", "spin_on_each_atom": {"HSE06": -0.022, "DD-PBE0": -0.022, "r²SCAN": -0.023, "PBEsol": -0.02}, "spin_in_its_sphere_in_HSE06": {"s": -0.001, "p": -0.003, "d": -0.021}, "isotropic_a_MHz": {"HSE06": 3.0, "DD-PBE0": 2.75, "r²SCAN": 4.34, "PBEsol": 2.42}, "core's_part_of_a_in_HSE06_MHz": -1.1, "axial_b_MHz": {"HSE06": -0.18, "DD-PBE0": -0.17, "r²SCAN": -0.21, "PBEsol": -0.11}, "principal_values_in_HSE06_MHz": [3.24, 3.12, 2.65], "axis_of_b_in_HSE06": "0.00 0.05 1.00", "quadrupole_coupling_eQVzz/h_MHz": {"HSE06": 22.9, "DD-PBE0": 22.1, "r²SCAN": 21.7, "PBEsol": 19.4}, "η_in_HSE06": 0.41}], "agreement_between_methods": {"about": "Each is against HSE06. The overlap is 1 − Σ|s − s′|/Σ(|s| + |s′|) over all atoms, and is 1 where their spins are the same. The counts and the mean are over the shells above that have a principal value of 5 MHz or more in HSE06, and the mean is of the changes' sizes, in the principal value whose axis lies nearest to that of HSE06's largest.", "DD-PBE0": {"overlap_of_the_atoms'_spins": 0.96, "shells_with_the_same_sign_of_a": "3 of 3", "same_strongest_shell": true, "mean_change_in_the_largest_principal_value_percent": 7}, "r²SCAN": {"overlap_of_the_atoms'_spins": 0.94, "shells_with_the_same_sign_of_a": "3 of 3", "same_strongest_shell": true, "mean_change_in_the_largest_principal_value_percent": 17}, "PBEsol": {"overlap_of_the_atoms'_spins": 0.81, "shells_with_the_same_sign_of_a": "3 of 3", "same_strongest_shell": true, "mean_change_in_the_largest_principal_value_percent": 24}}, "host_crystal": {"space_group": "I4_1/amd", "primitive_cell_Å": ["-3.7775 0.0000 0.0000", "0.0000 -3.7775 0.0000", "1.8888 1.8888 4.7904"], "supercell_matrix": [[2, -1, 2], [1, -2, -2], [4, 1, 1]], "nearest_image_Å": 12.8}, "run_times": ["a rough start in PBEsol or PBEsol+U, an HSE06 relaxation, and the couplings in HSE06 and then in the three other methods, in VASP (162 atoms): 10,586 s on 16 vCPUs (Intel Xeon)."]}